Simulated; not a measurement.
{"formula": "Rb4As2S5", "space_group": "Cm", "property": "phonon spectrum", "method": {"name": "harmonic phonons by finite displacements in r²SCAN+rVV10", "program": "Our DFT code for the forces and phonopy 4.13 for the interpolation, with our own scripts for the force constants and sums", "known_error": "In our tests of r²SCAN, 11 of 136 crystals with a measured structure had an imaginary mode, and in 7 crystals whose lowest mode was at 20i to 73i cm⁻¹, VASP's lay within 9 cm⁻¹ of it."}, "notes": ["The force constants are from frozen waves at 6 distinct wavevectors, on a superlattice that is at least 13 Å across.", "The LO–TO splitting is from Born charges and ε∞ found by perturbation theory in our DFT code with r²SCAN.", "The optical frequencies at Γ are without the shift of the longitudinal modes.", "The zone's boundary is listed only where a wave doubles the cell.", "The dispersion's lines are in the reciprocal axes of the conventional cell, and run from Γ up to the wave that doubles the primitive cell. A point with * is interpolated, which is least sure for the lowest branches, and can make a real mode imaginary. At ζ = 0 the longitudinal modes have their shift for that direction.", "A negative frequency is an imaginary one.", "Wavevectors q are in the reciprocal axes of the conventional cell.", "The remaining notes are on the crystal's structure and ground state.", "The gap in r²SCAN+rVV10 is typically 20 to 30% too narrow, by our tests."], "caution": "Some of these results are doubtful; see the notes after them.", "values": {"has_imaginary_modes": true, "most_imaginary_frequency_cm-1": -27, "most_imaginary_at": "q = (1, 0, 1/2)", "highest_frequency_cm-1": 404, "optical_frequencies_at_gamma_cm-1": [-24, 35, 44, 49, 51, 58, 65, 67, 76, 81, 82, 91, 98, 102, 111, 115, 123, 143, 152, 159, 170, 189, 217, 218, 292, 315, 353, 355, 389, 399], "highest_longitudinal_frequency_at_gamma_cm-1": 404, "frequencies_at_zone_boundary_cm-1": {"q = (1, 0, 1/2)": [-27, 31, 36, 38, 46, 50, 63, 66, 67, 70, 78, 81, 83, 92, 92, 96, 99, 115, 116, 118, 135, 146, 161, 171, 191, 213, 222, 291, 319, 351, 360, 395, 399], "q = (0, 0, 1/2)": [-24, 21, 27, 33, 36, 44, 44, 50, 59, 60, 68, 76, 86, 87, 91, 100, 101, 108, 116, 128, 141, 148, 160, 172, 192, 217, 220, 311, 322, 354, 355, 391, 404], "q = (1, 0, 0)": [-19, 31, 33, 38, 43, 54, 56, 62, 67, 71, 74, 78, 82, 94, 96, 98, 102, 108, 114, 128, 134, 145, 165, 172, 188, 214, 221, 292, 318, 351, 360, 394, 400], "q = (1/2, 1/2, 1/2)": [-14, 24, 33, 45, 47, 54, 57, 62, 65, 68, 73, 78, 84, 86, 90, 96, 100, 104, 112, 127, 144, 151, 158, 176, 189, 212, 218, 293, 316, 367, 374, 391, 397], "q = (1/2, 1/2, 0)": [-8, 24, 35, 39, 45, 50, 54, 58, 63, 66, 76, 77, 81, 85, 93, 98, 99, 104, 123, 128, 146, 151, 158, 175, 187, 213, 218, 289, 316, 363, 378, 391, 397]}, "dispersion_cm-1": {"(ζ, 0, 0)": {"ζ = 0": [-24, 0, 0, 0, 35, 44, 51, 51, 58, 66, 67, 77, 81, 83, 91, 98, 107, 113, 115, 130, 143, 152, 165, 170, 189, 217, 219, 299, 317, 353, 355, 391, 401], "ζ = 1/2*": [-22, 19, 20, 34, 43, 51, 52, 59, 62, 67, 72, 76, 82, 88, 90, 98, 106, 112, 115, 129, 140, 148, 165, 171, 188, 216, 220, 296, 318, 351, 358, 393, 400], "ζ = 1": [-19, 31, 33, 38, 43, 54, 56, 62, 67, 71, 74, 78, 82, 94, 96, 98, 102, 108, 114, 128, 134, 145, 165, 172, 188, 214, 221, 292, 318, 351, 360, 394, 400]}, "(0, ζ, 0)": {"ζ = 0": [-10, 0, 0, 0, 35, 43, 49, 51, 58, 65, 68, 76, 82, 82, 91, 101, 101, 111, 121, 123, 148, 153, 159, 172, 189, 217, 218, 292, 315, 353, 389, 393, 399], "ζ = 1/2*": [-11, 30, 35, 41, 48, 52, 54, 58, 62, 67, 71, 76, 78, 83, 93, 98, 100, 106, 122, 128, 145, 152, 158, 175, 186, 213, 218, 288, 316, 362, 380, 391, 399], "ζ = 1": [-19, 31, 33, 38, 43, 54, 56, 62, 67, 71, 74, 78, 82, 94, 96, 98, 102, 108, 114, 128, 134, 145, 165, 172, 188, 214, 221, 292, 318, 351, 360, 394, 400]}, "(0, 0, ζ)": {"ζ = 0": [-24, 0, 0, 0, 35, 44, 49, 55, 58, 67, 67, 76, 81, 83, 91, 98, 103, 112, 115, 134, 143, 152, 159, 170, 191, 217, 219, 311, 322, 353, 355, 391, 404], "ζ = 1/4*": [-24, 12, 16, 29, 36, 41, 48, 51, 54, 67, 68, 76, 84, 85, 90, 99, 103, 110, 116, 131, 142, 150, 160, 172, 192, 217, 220, 311, 322, 353, 355, 391, 404], "ζ = 1/2": [-24, 21, 27, 33, 36, 44, 44, 50, 59, 60, 68, 76, 86, 87, 91, 100, 101, 108, 116, 128, 141, 148, 160, 172, 192, 217, 220, 311, 322, 354, 355, 391, 404]}}, "density_of_states": {"bin_width_cm-1": 25, "percent_of_modes": [2, 12, 17, 15, 10, 7, 7, 4, 6, 0, 0, 3, 3, 0, 5, 6, 1], "percent_imaginary": 3.0}, "mean_frequency_cm-1": null, "zero_point_energy_meV_per_atom": null, "vibrational_entropy_J_per_K_mol_atoms": null, "isochoric_heat_capacity_J_per_K_mol_atoms": null}, "structure": {"cell": {"a": 10.75, "b": 7.659, "c": 9.071, "beta": 105.29}, "sites": [["Rb", "2a", 0, 0, 0], ["Rb", "2a", 0.1317, 0, 0.5786], ["Rb", "2a", 0.3672, 0, 0.3328], ["Rb", "2a", 0.6913, 0, 0.6218], ["As", "2a", 0.4571, 0, 0.8592], ["As", "2a", 0.7204, 0, 0.2363], ["S", "2a", 0.68, 0, 0.9732], ["S", "4b", 0.1119, 0.2709, 0.2857], ["S", "4b", 0.4373, 0.223, 0.698]], "relaxed_in": "r²SCAN+rVV10", "starting_structure": "a calculated one from the Alexandria database"}, "ground_state": {"method": "r²SCAN+rVV10", "program": "our DFT code", "energy_above_hull_meV_per_atom": 34, "magnetic_order": "none"}, "notes_on_the_results": {"notes": ["There are imaginary modes at 6 of the 6 wavevectors that were calculated. The lowest calculated mode is 27i cm⁻¹ at q = (1, 0, 1/2). It has 71% of its kinetic energy on S and 20% on Rb. S moves furthest. So the crystal would distort at 0 K, unless zero-point motion prevents it. Heat can make such a structure stable, which harmonic phonons can't show.", "The sums over the modes don't count as values, since they need every mode to be real. With every imaginary mode, which is 3.0% of all, taken as a real one of the same size, the sums over the zone give a mean frequency of 145 cm⁻¹, a zero-point energy of 27.0 meV per atom, and at 298 K an entropy of 42.4 and a heat capacity of 23.5 J/(K·mol of atoms). The lowest gap in the spectrum runs from 176 to 186 cm⁻¹."]}, "run_times": {"this_property": ["Our DFT code, r²SCAN+rVV10 single point, 167 runs: from 6 s (11 atoms, 96 k-points) to 56 s (22 atoms, 48 k-points) on 16 vCPUs, summing to 56 min.", "Our DFT code, r²SCAN DFPT permittivity and Born charges with their ground state (11 atoms, 48 k-points, further k-points of its own for the field's response): 60 s on 16 vCPUs (AMD EPYC).", "phonopy, phonon spectrum and thermal properties from given force constants (11 atoms): 3 s on 4 vCPUs (AMD EPYC).", "phonopy, phonon density of states from given force constants (11 atoms): 2 s on 4 vCPUs (AMD EPYC).", "phonopy, phonon dispersion from given force constants (11 atoms): 1 s on 4 vCPUs (AMD EPYC).", "Together these used 15 vCPU-hours."]}}